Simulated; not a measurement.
{"formula": "InPO4", "space_group": "Cmcm", "property": "point defect", "of": {"defect": "Al on In's site"}, "method": {"name": "r²SCAN supercell at one k-point, searched from several starting structures in PBEsol, relaxed in VASP, given its energies by single points in our DFT code, corrected for its size, and set against HSE06's band edges", "program": "VASP 6.6.1 for the supercells' structures, with our DFT code for their energies, our DFT code for the band edges and the permittivity, and pydefect 0.10.1 for the correction", "known_error": "This sort of defect wasn't checked systematically, but donors' levels deeper than 0.1 eV were 0.4 eV from measured ones on average, and anion vacancies' 0.6 eV; formation energies were 0.5 eV off for Schottky and Frenkel pairs, nearly all in halides, and a like calculation of neutral oxygen vacancies was 0.8 eV off. All those tests but the oxygen vacancies' had VASP's energies for the supercells, and not our DFT code's. The cells weren't relaxed again in our DFT code, which would usually change the energies only slightly."}, "notes": ["Charges from +2 to −2 were calculated, in a supercell of 96 atoms whose images lie 10.7 Å apart. There, at one mean-value k-point, away from Γ, VASP relaxed 16 defect structures with PBEsol, and then, with r²SCAN, the best at each charge that the defect held. A relaxation stops, often at its first step in the second functional, once it is predicted to gain under 4 meV more in the first or 8 meV in the second, and that gain is counted. One that runs out of steps may have up to 50 meV left. The size correction (after Kumagai and Oba) uses a static permittivity of 6.1 to 11.8 by axis.", "O₂ is taken as no richer than at 1000 K and 1 bar, and all else is at 0 K.", "An electron that might trap itself beside it wasn't sought. Only the nearest neighbours are listed, so longer bonds may be left out. HSE06 often makes so wide a gap too narrow, by a few tenths of an eV or, in the widest, by over 2 eV, so levels may lie further from one edge or both than is given, and one just inside the true gap may be missed. The edges' error also passes into the formation energies of charged states, and of those with a shallow or localised carrier.", "The remaining notes are on the crystal's structure and ground state.", "The gap in r²SCAN is typically 20 to 30% too narrow, by our tests."], "caution": "Some of these results are doubtful; see the notes after them.", "values": {"host_band_gap_eV": 4.46, "stable_charges": [0], "transition_levels": [], "formation_energy_with_fermi_level_at_valence_band_top_eV": {"0": 0.84}, "formation_energy_with_fermi_level_in_mid_gap_eV": 0.84, "growth_for_these_energies": {"favours_the_defect": "most", "chemical_potentials_from_elements_at_0_K_eV": {"Al": -6.62, "In": -2.98}, "in_equilibrium_with": ["solid AlPO₄ from the Materials Project"]}}, "structure": {"cell": {"a": 5.334, "b": 8.029, "c": 6.813}, "sites": [["In", "4a", 0, 0, 0], ["P", "4c", 0, 0.3528, 0.25], ["O", "8f", 0, 0.2537, 0.0609], ["O", "8g", 0.239, 0.4666, 0.25]], "relaxed_in": "r²SCAN", "starting_structure": "a measured one from the Crystallography Open Database"}, "ground_state": {"method": "r²SCAN", "program": "our DFT code", "energy_above_hull_meV_per_atom": 0, "magnetic_order": "none"}, "notes_on_the_results": {"notes": ["Aligned by the mean electrostatic potential, HSE06's valence-band top lies 0.84 eV below r²SCAN's, and its conduction-band bottom 0.30 eV above r²SCAN's, whose gap is 3.32 eV with the supercell's settings. Unless it is said below, a deep level stays put while those edges move, so its depth changes by that edge's shift.", "The formation energies and levels are from single points in our DFT code with r²SCAN, at the same k-point, on the structures that VASP relaxed: the perfect cell's and the defect's at charges of +2 and 0, and also as the trapped hole distorts it. The elements' energies are our DFT code's too, as the chemical potentials are. The structures, the spins, the orbitals that decide which states count and the relaxation that follows a capture are VASP's. So are r²SCAN's own gap and band edges above, and the energy by which the perfect crystal traps a carrier, which therefore compares only roughly with the energies here.", "At a charge of 0, it has 6 O at 1.85 to 2.03 Å, where In had 6 O at 2.08 to 2.22 Å. At a charge of +1 the defect has the localised hole. 73% of its orbital is on one O, with 14% in all on two more O nearby. The first O's bond to P, of 1.52 Å, lengthens by 0.09 Å, and its bond to In, of 2.11 Å, lengthens by 0.21 Å.", "The following capture's numbers are only for information, and aren't settled, since the energy of one of its two charges isn't. At a charge of +1 the defect can capture an electron from the conduction-band bottom, which frees 3.68 eV. The atoms then move, by 3.1 amu^½ Å in mass-weighted distance, and give 1.39 eV to phonons, so the emission peaks at 2.29 eV. Of that relaxation, 0.37 eV is the correction for the cell's size, mostly for the ions' polarisation beyond it. The motion and its forces are only those within the cell. By the forces that set off that motion, the phonons' mean energy is 82 meV, and so the Huang–Rhys factor is 17. That makes the band 0.79 eV wide at half its height in the cold, and 0.83 eV at 300 K. The two states' parabolas cross 0.94 eV up, which is the classical barrier to capture without light. Any error in HSE06's gap passes into these energies.", "A hole traps itself beside it by 0.78 eV, and in the perfect crystal by 0.65 eV, both by VASP, so the defect hardly binds it, and the energy and levels at a charge of +1 aren't counted.", "These numbers aren't settled, and are only for information. With the Fermi level at the valence-band top, the formation energy came out at 1.32 eV at a charge of +2 and 0.06 eV at +1. A localised carrier's energy is from an orbital of the distorted cell without it, and moves with its band edge from r²SCAN to HSE06. Counted from the valence-band top, the runs put the level (+1/0) at 0.78 eV."]}, "run_times": {"this_property": ["Our DFT code, r²SCAN single point, 5 runs: from 4 s (12 atoms, 60 k-points) to 1.7 min (96 atoms, 1 k-point) on 4 vCPUs, summing to 4.8 min.", "Our DFT code, HSE06 single point with band energies (12 atoms, 48 k-points, bands at 1 k-point): 19 s on 16 vCPUs (AMD EPYC).", "Our DFT code, r²SCAN single point with band energies, 2 runs (12 atoms, 180 k-points): 6 s (bands at 4 k-points) and 12 s (bands at 18 k-points) on 4 vCPUs.", "Our DFT code, r²SCAN DFPT Γ-point phonons, permittivity and Born charges with their ground state (12 atoms, 60 k-points, further k-points of its own for the field's response): 15 s on 16 vCPUs (AMD EPYC).", "pydefect, finite-size charge corrections, 20 runs: 2 to 8 s each on 4 vCPUs (AMD EPYC), summing to 62 s.", "Its runs, timed or not, include those on the perfect crystal, and any on an element, but not those behind its hull of competing phases."]}}